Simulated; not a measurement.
{"formula": "PdAg4Au3", "space_group": "C2/m", "property": "Mössbauer parameters", "of": {"nucleus": "197Au"}, "method": {"name": "r²SCAN", "program": "dft", "known_error": "Those of linear gold(I) were 11 to 38% too small, and those of square-planar gold(III) up to 1.9 mm/s off, most of all where the measured one is near zero."}, "notes": ["Spin–orbit coupling is left out, which can move the gradients at and beside Au. In our tests it moved some heavy elements' by next to nothing, and Bi's in Bi₂Se₃ by over half."], "structure": {"cell": {"a": 19.553, "b": 2.918, "c": 4.934, "beta": 104.46}, "sites": [["Pd", "2a", 0, 0, 0], ["Ag", "4i", 0.1237, 0, 0.4625], ["Ag", "4i", 0.3774, 0, 0.035], ["Au", "2d", 0, 0.5, 0.5], ["Au", "4i", 0.2499, 0, 0.2493]], "relaxed_in": "r²SCAN", "starting_structure": "a calculated one from the Alexandria database"}, "values": {"sites": {"Au1": {"isomer_shift_mm_per_s": null, "quadrupole_splitting_mm_per_s": 0.87, "Vzz_1e21_V_per_m2": 8.08, "asymmetry": 0.29, "Vzz_axis": "at 35° to its shortest bond (to Ag)"}, "Au2": {"isomer_shift_mm_per_s": null, "quadrupole_splitting_mm_per_s": 0.98, "Vzz_1e21_V_per_m2": 9.2, "asymmetry": 0.07, "Vzz_axis": "at 90° to its shortest bond (to Au)"}}}, "ground_state": {"method": "r²SCAN", "program": "dft", "energy_above_hull_meV_per_atom": 24, "magnetic_order": "none"}, "notes_on_the_results": {"notes": ["The parameters are for atoms at rest. Velocities are for the γ ray of 77.3 keV. The splitting has the sign of eQVzz, for the ground level's tabulated quadrupole moment Q of +547 mb (Stone, IAEA, INDC(NDS)-0833, 2021). A site's number counts its element's sites in the structure's order.", "At Au1 the isomer shift comes out as +0.86 mm/s.", "At Au2 the isomer shift comes out as +0.19 mm/s.", "By Löwdin's projections in the DFT code, Au1's d orbitals hold 9.77 electrons, and dxy + dx²−y² − (dxz + dyz)/2 − dz² is −0.02, with z along the axis of Vzz; Au2's d orbitals hold 9.78 electrons, and dxy + dx²−y² − (dxz + dyz)/2 − dz² is −0.01, with z along the axis of Vzz. These counts move charge from anions to cations, so they compare only between sites with like neighbours, and to about 0.03 electron. A positive imbalance makes Vzz more positive, but uneven p orbitals, which aren't counted, often outweigh it.", "The isomer shift is against a source in Pt, from the density at the nucleus by a straight line that is fitted to the measured shifts of 12 sites. It misses those by nearly a fifth of their range, so the shift isn't given as a value."]}, "run_times": {"this_property": ["r²SCAN single point with electric field gradients (8 atoms, 3,240 k-points): 24 s on 16 vCPUs (AMD EPYC).", "r²SCAN single point with electric field gradients on a coarser k-mesh as a check (8 atoms, 1,620 k-points): 57 s on 16 vCPUs (Intel Xeon).", "r²SCAN single point (8 atoms, 640 k-points): 19 s on 16 vCPUs (AMD EPYC).", "Together these used 27 vCPU-minutes."]}}